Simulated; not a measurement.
{"formula": "Ba3Ag2S4", "space_group": "C2/m", "property": "spin–orbit splittings at the band edges", "method": {"name": "r²SCAN with spin–orbit coupling", "program": "dft", "known_error": "In our tests on 11 semiconductors with no atom heavier than tellurium, r²SCAN's split-off energies were typically 5% under the measured ones (in Carrier and Wei, arXiv:cond-mat/0403409), while its gaps are usually too narrow, and its spin splittings have had only one test against measurement (Sakano et al., arXiv:1205.3005)."}, "notes": ["The bands, and so the gap, were made self-consistent with spin–orbit coupling, with no atom moved.", "The crystal has an inversion, which with time reversal keeps every level twofold, so no band's spins are split.", "The remaining notes are on the crystal's structure and ground state.", "r²SCAN+rVV10 puts Cu's and Ag's filled d levels too high, so such a compound's gap is typically 0.6 to 1.1 eV too narrow, and can close."], "structure": {"cell": {"a": 14.461, "b": 4.246, "c": 9.272, "beta": 124.04}, "sites": [["Ag", "4i", 0.3161, 0, 0.625], ["Ba", "2a", 0, 0, 0], ["Ba", "4i", 0.3662, 0, 0.278], ["S", "4i", 0.0833, 0, 0.4015], ["S", "4i", 0.32, 0, 0.9065]], "relaxed_in": "r²SCAN+rVV10", "starting_structure": "a calculated one from the Alexandria database"}, "values": {"r²SCAN_gap_without_the_coupling_eV": 2.14, "r²SCAN_gap_with_the_coupling_eV": 2.13, "valence_top_at": "Γ", "conduction_bottom_at": "Γ", "valence_spin_splitting_meV": 0, "valence_spin_splitting_coefficient_α_eV_Å": 0, "conduction_spin_splitting_meV": 0, "conduction_spin_splitting_coefficient_α_eV_Å": 0}, "ground_state": {"method": "r²SCAN+rVV10", "program": "dft", "energy_above_hull_meV_per_atom": 10, "magnetic_order": "none"}, "notes_on_the_results": {"notes": ["Without the coupling, the valence edge at Γ has three levels within 221 meV. With it, the second pair of levels there lies 98 meV lower than the first, and the third 229 meV lower. The closest fit to one threefold level has a split-off energy of 48 meV. That doesn't count as a value, since unrelated levels can fit so small an energy by chance.", "Without the coupling, the conduction edge isn't a threefold level that lies clear of the other bands, so it gets no split-off energy."]}, "run_times": {"this_property": ["r²SCAN single point, 2 runs (9 atoms): 7 s (48 k-points) and 14 s (189 k-points) on 4 vCPUs (AMD EPYC).", "r²SCAN single point with band energies, 3 runs (9 atoms, 48 k-points): from 7 s (bands at 15 k-points) to 14 s (bands at 89 k-points) on 4 vCPUs (AMD EPYC), summing to 29 s.", "r²SCAN+SOC single point with band energies (9 atoms, 48 k-points, with a search for the band edges over many further k-points): 10 s on 16 vCPUs (AMD EPYC).", "Together these used 6.0 vCPU-minutes."]}}